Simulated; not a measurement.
{"formula": "MgZrCu", "space_group": "I4mm", "property": "Bader charges", "method": {"name": "r²SCAN, with Bader's analysis of the density", "program": "our DFT code", "known_error": "In our tests on over 100 crystals, our DFT code's and VASP's mean charges of an element differed by 0.01 e in the median, and by about 0.3 e at most, in perchlorates, where our DFT code's match a calculation with all the electrons."}, "notes": ["A Bader charge is not an oxidation state: in a salt it's usually smaller, and in an alloy it also counts how the atoms share the space.", "Our own script averages the atoms' charges, and gives any maximum of the density on a bond between two like atoms of a non-metal or metalloid to those atoms.", "Electrons between the atoms, as in an electride, count as an atom's unless the density has a maximum there.", "The remaining notes are on the crystal's structure and ground state.", "r²SCAN can give a metal moments that are too large, or that the real one lacks, and can choose the wrong order."], "caution": "The crystal's structure or ground state is in some doubt; see the notes after the results.", "structure": {"cell": {"a": 3.085, "c": 11.68}, "sites": [["Mg", "2a", 0, 0, 0], ["Zr", "2a", 0, 0, 0.2909], ["Cu", "2a", 0, 0, 0.6416]], "relaxed_in": "r²SCAN", "starting_structure": "a calculated one from the Alexandria database"}, "values": {"mean_charges_e": {"Mg": 1.4, "Zr": 0.23, "Cu": -1.64}, "mean_basin_volumes_Å3": {"Mg": 7.3, "Zr": 24.4, "Cu": 23.9}}, "ground_state": {"method": "r²SCAN", "program": "our DFT code", "energy_above_hull_meV_per_atom": 97, "magnetic_order": "ferromagnetic", "kind_of_order_is_decided_in_this_method": false}, "notes_on_the_results": {"notes": ["The remaining notes are on the crystal's structure and ground state.", "The magnetic order is undecided, since the lowest states are too close to rank with confidence."]}, "run_times": {"this_property": ["Our DFT code, r²SCAN single point with Bader charges (3 atoms, 4,096 k-points, spin-polarised): 1.9 min on 4 vCPUs (AMD EPYC)."]}}